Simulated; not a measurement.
{"formula": "Sr2InGaS5", "space_group": "Cmc2_1", "property": "band gap", "method": {"name": "HSE06, without phonons or spin–orbit coupling, but for the values that name the coupling", "program": "dft", "known_error": "In our tests on 150 semiconductors to which it gave 1 to 4 eV, HSE06 missed the measured gap by 0.3 eV on average, and was up to about 1 eV too narrow in ionic ones."}, "notes": ["Coordinates of k are in the reciprocal axes of the conventional cell."], "values": {"band_gap_eV": 2.85, "gap_type": "indirect", "valence_top_at": "Γ", "conduction_bottom_at": "zone-boundary point k = (0, 1, 0)", "least_direct_gap_eV": 2.93, "least_direct_gap_at": "Γ", "band_gap_with_spin_orbit_eV": 2.83}, "structure": {"cell": {"a": 3.868, "b": 18.013, "c": 12.096}, "sites": [["Sr", "4a", 0, 0.1134, 0], ["Sr", "4a", 0, 0.1227, 0.3698], ["In", "4a", 0, 0.2186, 0.6521], ["Ga", "4a", 0, 0.4399, 0.2379], ["S", "4a", 0, 0.0471, 0.6324], ["S", "4a", 0, 0.2854, 0.0081], ["S", "4a", 0, 0.3171, 0.2971], ["S", "4a", 0, 0.3557, 0.6814], ["S", "4a", 0, 0.4979, 0.4005]], "relaxed_in": "r²SCAN", "starting_structure": "a calculated one from the Alexandria database"}, "ground_state": {"method": "r²SCAN", "program": "dft", "energy_above_hull_meV_per_atom": 20, "band_gap_eV": 2.24, "magnetic_order": "none"}, "notes_on_the_results": {"notes": ["The gap with spin–orbit coupling is HSE06's, less the 0.02 eV that the coupling takes from the gap in r²SCAN on this structure."]}, "run_times": {"this_property": ["HSE06 single point with band energies (18 atoms, 24 k-points, bands at 4 k-points): 58 s on 16 vCPUs (AMD EPYC).", "r²SCAN+SOC single point with band energies (18 atoms, 24 k-points, with a search for the band edges over many further k-points): 1.9 min on 16 vCPUs (AMD EPYC).", "Together these used 45 vCPU-minutes.", "Of these, the runs added for a study of the band edges with spin–orbit coupling (methods run: r²SCAN+SOC) used 30 vCPU-minutes.", "A calculation may also rest on runs that weren't added for it."]}}